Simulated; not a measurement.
{"formula": "RhZn", "space_group": "C2/m", "property": "optical response and colour of a metal", "method": {"name": "r²SCAN", "program": "dft", "known_error": "In our tests on 21 metals, its reflectance near 633 nm missed the measured one by 4 percentage points in the median, but by 19 to 28 in copper, TiN and AuAl₂, and in an earlier test by 38 in VN."}, "notes": ["The spectrum is that of independent particles, without local fields or spin–orbit coupling. The free electrons' damping isn't calculated, but taken as 0.1 eV. The transitions between bands are smeared by 0.1 eV, and their lifetimes, which would smooth peaks and dips, are left out.", "A reflectance is a flat surface's at normal incidence, and the colour is that of its mirror reflection in daylight. They and ε are means over polarisations. The film is free-standing and has that mean ε, and the sunlight is AM1.5G. The sphere is far smaller than the wavelength, and a value for a range is a mean over photon energy.", "The lowest plasmon is taken as the first energy at which ε₁ rises through zero with an ε₂ under 2, or under 5 if that zero is sharp. The strongest peak of energy loss can lie far higher. Over 8 eV ε₁ often grazes zero, so the plasmon can be many eV wide, and another zero could have counted. Its energy hasn't been tested against measurement."], "structure": {"cell": {"a": 9.501, "b": 2.792, "c": 4.427, "beta": 112.55}, "sites": [["Rh", "4i", 0.1306, 0, 0.2983], ["Zn", "4i", 0.3821, 0, 0.2053]], "relaxed_in": "r²SCAN", "starting_structure": "a calculated one from the Alexandria database"}, "values": {"unscreened_plasma_energy_of_free_electrons_eV": 5.27, "least_unscreened_plasma_energy_over_polarisations_eV": 3.88, "polarisation_of_plasmon_and_onset": "in the direction in which the crystal conducts best", "lowest_plasmon_eV": 13.1, "interband_onset_eV": null, "reflectance_percent": {"450 nm": 61, "550 nm": 65, "633 nm": 64, "650 nm": 63}, "permittivity_at_633_nm": {"ε1": -5.8, "ε2": 28}, "interband_ε2": {"0.5 eV": 38, "0.75 eV": 41, "1 eV": 45, "1.25 eV": 38, "1.5 eV": 31, "2 eV": 28, "3 eV": 11, "5 eV": 7.1}, "plasmonic_quality_−ε1/ε2_at_633_nm": 0.21, "colour_CIELAB": {"L*": 84, "a*": -2, "b*": 3, "C*": 4}, "sunlight_absorbed_by_an_opaque_piece_percent": 35, "daylight_through_a_10_nm_film_percent": 17, "width_of_hyperbolic_range_eV": 0.0, "absorption_of_a_small_sphere_in_water_um2_per_um3": {"400 to 700 nm": 15, "700 to 1350 nm": 4.0}, "mean_interband_ε2_from_800_to_2500_nm": 39}, "ground_state": {"method": "r²SCAN", "program": "dft", "energy_above_hull_meV_per_atom": 77, "magnetic_order": "none"}, "notes_on_the_results": {"notes": ["The free electrons' plasma energy is 5.27 eV (5.9 along b, 5.8 at 28° from c and 3.9 at 50° from a). The plasmon is given for light polarised in the direction in which the crystal conducts best. That polarisation's ε₁ first rises through zero at 3.72 eV, but with an ε₂ of 7.6 that is too damped to count as a plasmon. The lowest zero that is sharp, or has little loss, is the plasmon at 13.10 eV.", "Up to 8 eV, the mean ε₂ of the transitions between bands has a local peak of 45 at 1.0 eV. For light polarised in the direction in which the crystal conducts best, the ε₂ of the transitions between bands is already over 1 at 0.3 eV, the lowest energy that is looked at, so no onset is given. A clear window, in which it stays under 1 just above the plasmon, is looked for only where the plasmon lies under 5 eV.", "At 633 nm, by axis, ε is −11 + 26i at 30° from a, −7.6 + 25i along b and 1.5 + 34i at 52° from c. Depending on the polarisation, the reflectance runs from 62 to 66%, a contrast of 5 points by the unrounded values.", "The absorption of a small sphere of it in water has no strong, clear peak between 0.5 and 5 eV, but rises to 67 μm² per μm³ by 5 eV. The sphere's plasmon needs ε₁ near −3.5 and a small ε₂.", "From 4.13 eV to 5.61 eV, ε₁ is negative for one polarisation and positive for another, and that is the widest of several such stretches. But to count as hyperbolic it has to be larger in size than ε₂ in both, and no such range is 0.05 eV wide. Within that stretch it comes nearest at 5.28 eV, where ε is −2.6 + 5.1i at 25° from c and 1.5 + 7.8i along b.", "The remaining notes are on the crystal's structure and ground state.", "The crystal lies 77 meV per atom above another structure of this formula, one from the Materials Project in space group Pm-3m."]}, "run_times": {"this_property": ["r²SCAN single point with independent-particle optics (4 atoms, 1,152 k-points, 59 bands, k·p interpolation between the k-points): 93 s on 4 vCPUs (Intel Xeon)."]}}